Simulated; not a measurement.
{"material": "amorphous SiO₂/largely crystalline HfO₂ with an oxide layer of Cs, at 3.6×10¹⁴ cations/cm²", "family": "thinner and thicker dipole layers between amorphous silica and largely crystalline hafnia", "design": {"dopant": "Cs", "codopant": null, "share": 50, "cations": 4}, "added_cations_1e14_per_cm2": {"Cs": 3.63}, "method": "Learned potentials made this structure. NEP89 quenched the two films, and PET-MAD relaxed them, and then, with every mass set to 25 u, melted the middle of the stack at 5000 K, held it at 3200 K for 4.5 ps, cooled it to 1400 K in 9 ps and then to 100 K, and relaxed it. r²SCAN at 500 eV (PAW, Γ point, dipole correction) then relaxed it for up to 12 steps, towards 0.12 eV/Å. Atoms tagged 0 stayed where the potentials put them, and those tagged 2 moved as one body. The undoped stacks' and crystalline oxides' values were calculated beforehand in the DFT code, with the same PAW files. A threshold shift is the vacuum step of a blank, which is the same stack with a layer of HfO₂, less this stack's. The blank's layer has as many cations as this one. What HSE06 adds to the blank is taken from a blank with eight. No cell was tested for whether bonds still join the silica to the hafnia.", "check_against_measurements": "At this dose the method failed its check. With La, Al and Y, mean shifts from the blank were 0.165 V off, where predicting no shift gives 0.166, though the three came out in the measured order. From the stack with no layer, which wasn't the check's zero, they were 0.05 V off. The measured values were interpolated or scaled from other doses, and the other elements and quantities are unchecked at this one. No measured shift was compared for Cs.", "limits": "There is no silicon channel, gate metal or fixed charge, and the layer was put at the interface by hand. The potentials have no explicit long-range electrostatics. PET-MAD's energies favour large dipoles more than r²SCAN's do, so it probably exaggerates differences between layers. The slab's free faces can set its gap. The melt's height is fixed by an assumed volume for each oxide, which the added thickness mostly repeats.", "note": "This is one small glass. Its step scatters from glass to glass by 0.6 to 1.2 V, depending on the layer, so only the mean of many is a prediction. A state's shares are as the DFT code divides it among the atoms, and another division would give other shares.", "zero_of_the_shifts": "The blank only adds HfO₂ to HfO₂, which should shift nothing, yet its vacuum step lies 0.21 ± 0.05 V from that of the stack with no layer, for an unknown cause. So the zero of these shifts is unsure by about that much, and those from the blank were mostly more negative than the measured ones.", "threshold_shift_of_all_cells_V": {"mean": -1.535, "standard_error": 0.116, "cells": 126, "mean_from_the_stack_with_no_layer": -1.317}, "r2SCAN": {"vacuum_step_hafnia_less_silica_eV": 1.254, "slab_gap_eV": 2.937, "highest_filled_state_shares": {"O": 0.96, "Si": 0.0, "Hf": 0.04, "Cs": 0.0}, "lowest_empty_state_shares": {"O": 0.69, "Si": 0.28, "Hf": 0.0, "Cs": 0.03}, "threshold_shift_V": -2.24, "largest_force_left_eV_per_angstrom": 0.104, "dopants": {"Cs": {"effective_coordination_number": 6.51, "oxygen_bond_angstrom": 3.137, "share_of_its_oxygens_on_Si": 0.56, "share_of_its_oxygens_on_Hf": 0.59}}, "Si_O_Si_bridges": 45, "oxygens_on_one_Si": 6, "O_O_bonds": 0}, "structure_from_the_learned_potentials": {"cell_angstrom": [10.5, 10.5, 29.0], "elements": "O O Si O O O O O O Si Si O Si Si Si O O O Si O O O Si O O O Si Si O O Si O O O Si O Si O O Si O O O O O Si O Si O Si Si O O Si Si Si O O O O O Si O O O O Si Si O O O O Hf Hf O Hf O O Hf O Hf O O Hf Hf O Hf O Hf O O O O O O Hf O O O O O Hf O Hf O O Hf Hf O O Hf O O O O O O O O O Hf O O O O Hf O O Hf Hf Hf O O Hf O Hf Hf O O O O O Hf O O Cs O Cs Cs Cs", "tags": "100001000111110101000100000111101001000111011101100111001001000100101010111212121111222121222211111122111121212122212122121122121111222222221122111111", "positions_angstrom": [[5.169, 4.443, 10.379], [2.27, 1.735, 8.616], [4.449, 5.534, 6.419], [8.019, 7.15, 5.426], [8.524, 3.012, 6.651], [10.239, 5.533, 10.503], [5.318, 6.712, 5.678], [0.569, 9.319, 8.866], [6.514, 10.289, 7.916], [2.647, 0.679, 9.876], [2.019, 8.975, 11.498], [5.742, 8.676, 9.903], [10.179, 5.496, 13.869], [1.822, 9.851, 14.278], [6.81, 8.898, 8.734], [0.332, 6.786, 14.518], [5.598, 1.404, 6.053], [8.328, 9.086, 9.383], [6.651, 0.181, 6.318], [6.735, 7.722, 7.624], [9.37, 0.597, 8.07], [3.659, 1.327, 10.994], [8.494, 4.187, 7.763], [1.124, 5.967, 8.542], [9.398, 8.479, 7.117], [2.342, 7.92, 7.395], [1.857, 1.486, 7.028], [9.93, 3.938, 10.327], [2.862, 3.135, 12.604], [2.233, 5.204, 10.997], [7.985, 5.117, 11.923], [7.057, 4.287, 8.464], [4.91, 6.855, 11.675], [2.818, 5.676, 6.325], [5.484, 4.293, 8.808], [9.366, 4.89, 15.122], [4.62, 2.615, 6.551], [8.17, 0.663, 5.882], [8.886, 5.684, 7.347], [5.172, 8.502, 11.463], [1.428, 8.894, 12.99], [7.288, 6.038, 10.751], [1.88, 10.378, 6.797], [3.618, 8.99, 11.526], [0.434, 10.274, 15.006], [1.205, 6.171, 10.159], [4.791, 5.529, 8.014], [1.673, 3.984, 11.939], [6.111, 9.248, 12.451], [1.972, 9.331, 8.03], [1.638, 6.504, 7.075], [8.63, 3.742, 11.308], [0.742, 4.499, 13.152], [5.8, 5.596, 11.342], [9.27, 1.555, 6.747], [6.573, 7.714, 6.004], [1.436, 7.674, 10.68], [0.367, 1.914, 6.47], [4.869, 4.063, 5.819], [9.008, 5.942, 12.807], [4.868, 2.918, 8.153], [9.285, 6.987, 6.465], [3.149, 9.836, 9.022], [6.509, 4.792, 12.624], [9.59, 3.572, 8.791], [6.321, 9.27, 5.532], [3.47, 1.607, 12.65], [9.541, 9.507, 8.373], [1.552, 10.443, 10.876], [3.066, 2.214, 6.231], [0.696, 3.11, 10.927], [0.346, 6.641, 6.073], [4.95, 7.311, 19.443], [8.41, 5.418, 19.123], [6.524, 6.126, 19.851], [3.13, 0.825, 22.037], [3.526, 1.32, 16.403], [8.38, 9.917, 21.558], [2.873, 1.831, 18.246], [6.629, 7.512, 23.571], [10.181, 9.648, 16.786], [7.962, 6.548, 17.485], [10.087, 0.592, 19.97], [6.467, 2.203, 18.347], [10.13, 6.073, 22.048], [3.126, 4.699, 23.522], [8.383, 3.408, 23.144], [4.955, 7.365, 17.443], [4.881, 8.66, 23.142], [2.378, 5.999, 17.313], [1.381, 7.189, 21.756], [4.879, 1.944, 21.751], [4.88, 7.191, 21.753], [3.128, 9.949, 23.505], [6.312, 1.807, 16.38], [8.413, 9.973, 19.499], [2.889, 9.139, 15.276], [1.166, 0.328, 17.732], [8.282, 10.282, 17.464], [0.79, 7.986, 16.788], [10.128, 7.511, 23.571], [3.13, 6.072, 22.048], [2.833, 0.694, 19.85], [9.815, 6.536, 16.346], [1.752, 3.402, 18.548], [10.228, 5.214, 17.762], [6.629, 6.075, 22.045], [5.041, 0.697, 15.38], [10.134, 2.258, 23.564], [4.848, 1.567, 13.485], [8.38, 8.663, 23.143], [10.037, 8.843, 18.837], [8.385, 4.667, 21.565], [1.384, 1.943, 21.746], [1.376, 9.915, 21.558], [7.768, 3.66, 18.522], [6.632, 9.955, 23.514], [6.712, 8.696, 19.038], [4.886, 9.916, 21.559], [10.135, 4.701, 23.522], [1.488, 5.275, 19.009], [3.13, 2.255, 23.571], [5.841, 9.483, 15.875], [10.199, 5.937, 19.989], [4.876, 4.665, 21.565], [4.88, 3.408, 23.146], [4.633, 2.715, 18.564], [6.631, 4.702, 23.516], [1.283, 9.818, 19.484], [2.853, 7.867, 16.958], [7.012, 8.446, 17.067], [2.865, 8.617, 18.771], [8.379, 7.192, 21.754], [10.132, 0.824, 22.038], [6.63, 2.261, 23.567], [1.38, 8.659, 23.142], [6.63, 0.826, 22.039], [3.133, 7.509, 23.574], [10.13, 9.953, 23.513], [8.382, 1.943, 21.751], [8.773, 8.322, 15.921], [3.278, 6.157, 19.866], [1.383, 3.408, 23.144], [1.38, 4.664, 21.563], [6.925, 0.901, 19.766], [9.898, 2.587, 16.539], [2.466, 0.667, 13.503], [8.878, 8.934, 12.944], [4.688, 4.522, 15.613], [6.724, 1.317, 10.968]]}, "structure_after_r2SCAN": {"cell_angstrom": [10.5, 10.5, 29.0], "elements": "O O Si O O O O O O Si Si O Si Si Si O O O Si O O O Si O O O Si Si O O Si O O O Si O Si O O Si O O O O O Si O Si O Si Si O O Si Si Si O O O O O Si O O O O Si Si O O O O Hf Hf O Hf O O Hf O Hf O O Hf Hf O Hf O Hf O O O O O O Hf O O O O O Hf O Hf O O Hf Hf O O Hf O O O O O O O O O Hf O O O O Hf O O Hf Hf Hf O O Hf O Hf Hf O O O O O Hf O O Cs O Cs Cs Cs", "tags": "100001000111110101000100000111101001000111011101100111001001000100101010111212121111222121222211111122111121212122212122121122121111222222221122111111", "positions_angstrom": [[5.184, 4.445, 10.375], [2.27, 1.735, 8.616], [4.449, 5.534, 6.419], [8.019, 7.15, 5.426], [8.524, 3.012, 6.651], [10.21, 5.581, 10.459], [5.318, 6.712, 5.678], [0.569, 9.319, 8.866], [6.514, 10.289, 7.916], [2.678, 0.694, 9.874], [2.041, 9.017, 11.509], [5.725, 8.664, 9.867], [10.196, 5.603, 13.884], [1.951, 10.008, 14.243], [6.81, 8.898, 8.734], [0.421, 6.898, 14.429], [5.598, 1.404, 6.053], [8.327, 9.085, 9.373], [6.651, 0.181, 6.318], [6.735, 7.722, 7.624], [9.37, 0.597, 8.07], [3.716, 1.378, 10.932], [8.494, 4.187, 7.763], [1.124, 5.967, 8.542], [9.398, 8.479, 7.117], [2.342, 7.92, 7.395], [1.857, 1.486, 7.028], [9.932, 3.977, 10.326], [2.905, 3.223, 12.533], [2.202, 5.267, 11.01], [8.009, 5.171, 11.921], [7.057, 4.287, 8.464], [4.906, 6.856, 11.634], [2.818, 5.676, 6.325], [5.484, 4.293, 8.808], [9.351, 5.116, 15.157], [4.62, 2.615, 6.551], [8.17, 0.663, 5.882], [8.886, 5.684, 7.347], [5.179, 8.494, 11.438], [1.497, 8.995, 13.008], [7.291, 6.058, 10.728], [1.88, 10.378, 6.797], [3.638, 9.003, 11.48], [0.59, 10.512, 14.946], [1.185, 6.222, 10.168], [4.791, 5.529, 8.014], [1.662, 4.042, 11.96], [6.157, 9.231, 12.392], [1.972, 9.331, 8.03], [1.638, 6.504, 7.075], [8.634, 3.784, 11.302], [0.707, 4.526, 13.168], [5.816, 5.603, 11.341], [9.27, 1.555, 6.747], [6.573, 7.714, 6.004], [1.411, 7.726, 10.688], [0.367, 1.914, 6.47], [4.869, 4.063, 5.819], [9.037, 6.01, 12.776], [4.868, 2.918, 8.153], [9.285, 6.987, 6.465], [3.149, 9.836, 9.022], [6.538, 4.839, 12.625], [9.59, 3.572, 8.791], [6.321, 9.27, 5.532], [3.577, 1.729, 12.584], [9.541, 9.507, 8.373], [1.575, 10.477, 10.857], [3.066, 2.214, 6.231], [0.7, 3.166, 10.925], [0.346, 6.641, 6.073], [5.166, 7.706, 19.44], [8.602, 5.758, 19.141], [6.742, 6.52, 19.807], [3.346, 1.268, 21.975], [3.744, 1.588, 16.325], [8.596, 10.36, 21.497], [3.077, 2.185, 18.158], [6.845, 7.954, 23.51], [10.377, 9.93, 16.765], [8.147, 6.886, 17.487], [10.287, 1.002, 19.887], [6.684, 2.537, 18.254], [10.346, 6.515, 21.987], [3.342, 5.141, 23.46], [8.599, 3.851, 23.083], [5.152, 7.757, 17.426], [5.097, 9.102, 23.081], [2.604, 6.287, 17.299], [1.597, 7.632, 21.694], [5.095, 2.386, 21.69], [5.096, 7.634, 21.692], [3.344, 10.392, 23.443], [6.545, 2.162, 16.264], [8.624, 10.359, 19.463], [3.047, 9.322, 15.206], [1.375, 0.668, 17.641], [8.484, 10.617, 17.408], [0.938, 8.228, 16.71], [10.344, 7.954, 23.509], [3.346, 6.515, 21.987], [3.049, 1.094, 19.768], [9.948, 6.805, 16.324], [1.966, 3.747, 18.514], [10.423, 5.511, 17.735], [6.845, 6.518, 21.984], [5.267, 1.029, 15.318], [10.35, 2.701, 23.503], [4.991, 1.728, 13.345], [8.596, 9.105, 23.082], [10.259, 9.224, 18.791], [8.601, 5.11, 21.504], [1.6, 2.385, 21.685], [1.592, 10.357, 21.496], [7.92, 4.028, 18.468], [6.848, 10.397, 23.453], [6.919, 9.074, 19.016], [5.101, 10.358, 21.497], [10.351, 5.144, 23.461], [1.688, 5.616, 19.014], [3.346, 2.698, 23.51], [6.072, 9.825, 15.798], [10.404, 6.36, 19.923], [5.092, 5.108, 21.504], [5.095, 3.851, 23.085], [4.853, 3.059, 18.436], [6.846, 5.144, 23.455], [1.482, 10.234, 19.448], [3.017, 8.152, 16.952], [7.204, 8.798, 17.052], [2.986, 8.977, 18.716], [8.595, 7.634, 21.692], [10.348, 1.266, 21.977], [6.846, 2.704, 23.506], [1.596, 9.101, 23.081], [6.846, 1.268, 21.978], [3.348, 7.952, 23.513], [10.345, 10.395, 23.452], [8.597, 2.385, 21.69], [8.942, 8.618, 15.885], [3.488, 6.561, 19.815], [1.599, 3.85, 23.083], [1.596, 5.106, 21.502], [7.146, 1.287, 19.7], [10.109, 2.887, 16.619], [2.593, 0.77, 13.4], [8.954, 9.077, 13.023], [5.161, 5.043, 15.935], [6.806, 1.283, 11.011]]}, "run_times": ["melt and quench of 2 cells with the learned potential PET-MAD, 64 runs (150 atoms): 2,106 to 4,467 s each on 4 vCPUs (AMD EPYC, Intel Xeon).", "r²SCAN relaxation, 127 runs (150 atoms): 109 to 1,030 s each on 16 vCPUs (AMD EPYC, Intel Xeon).", "HSE06 single point, 4 runs (150 atoms): 405 to 669 s each on 16 vCPUs (AMD EPYC, Intel Xeon)."]}